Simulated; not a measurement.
{"formula": "LiCa4F10", "space_group": "C2/m", "property": "effective masses", "method": {"name": "r²SCAN without spin–orbit coupling or phonons, as the bare bands' conductivity masses, averaged over each edge's carriers at 300 K", "program": "The DFT code and BoltzTraP2 26.3.1"}, "notes": ["A carrier's mass is the harmonic mean over directions.", "The distance to the next band is the least at one k-point, among the states within 0.1 eV of the edge.", "A density-of-states mass is that of one band with both spins which would hold as many carriers.", "The moments are held in their order, which a real crystal may have lost at 300 K. Another order, even of nearly the same energy, can halve or double a heavy mass.", "Values are capped at 50 mₑ. A heavier mass is only rough, and the interpolation's noise can make it far too light.", "Coordinates of k are in the reciprocal axes of the conventional cell.", "The remaining notes are on the crystal's structure and ground state.", "Where the moments lie on non-metals, the gap in r²SCAN can be far narrower than a hybrid functional's.", "r²SCAN can choose the wrong magnetic order, or give one to a crystal that really has none."], "caution": "Some of these results are doubtful; see the notes after them.", "structure": {"cell": {"a": 6.667, "b": 3.837, "c": 14.935, "beta": 96.39}, "sites": [["Li", "2a", 0, 0, 0], ["Ca", "4i", 0.1932, 0, 0.6059], ["Ca", "4i", 0.4205, 0, 0.1825], ["F", "4i", 0.0727, 0, 0.1284], ["F", "4i", 0.1532, 0, 0.4471], ["F", "4i", 0.2332, 0, 0.7644], ["F", "4i", 0.3699, 0, 0.0216], ["F", "4i", 0.4603, 0, 0.341]], "relaxed_in": "r²SCAN", "starting_structure": "a calculated one from the Alexandria database"}, "values": {"electron_mass_mₑ": 10, "electron_masses_by_direction_mₑ": {"along a": 6.2, "along b": 7.7, "normal to the ab plane": "over 50"}, "electron_density_of_states_mass_mₑ": 4.2, "effective_density_of_conduction_states_at_300_K_per_cm3": 2.2e+20, "conduction_bottom_at": "zone-boundary point k = (1, 0, −0.5)", "distance_to_the_next_conduction_band_of_its_spin_eV": "over 5", "distance_to_the_conduction_bottom_of_the_other_spin_eV": "over 5", "hole_mass_mₑ": 3.4, "hole_masses_by_direction_mₑ": {"at 18° from the normal to the bc plane": 2.6, "along b": 2.9, "at 18° from c": 6.8}, "hole_density_of_states_mass_mₑ": 4.4, "effective_density_of_valence_states_at_300_K_per_cm3": 2.3e+20, "valence_top_at": "zone-boundary point k = (0.5, 0.5, −0.5)", "distance_to_the_next_valence_band_of_its_spin_eV": 0.0, "distance_to_the_valence_top_of_the_other_spin_eV": 0.08}, "ground_state": {"method": "r²SCAN", "program": "dft", "energy_above_hull_meV_per_atom": 34, "magnetic_order": "ferromagnetic", "kind_of_order_is_decided_in_this_method": false}, "notes_on_the_results": {"notes": ["Electrons, whose edge lies at the zone-boundary point k = (1, 0, −0.5): 6.15 mₑ along a, 7.73 along b and over 100000 normal to the ab plane, with a harmonic mean of 10.3. Their density-of-states mass, that of one band with both spins which would hold as many carriers as all their valleys do, is 4.20 mₑ. At the edge's own wavevector, the next band of its spin lies 6.90 eV higher. Among the states within 0.1 eV of the edge, that vertical distance is no smaller. The other spin's edge lies about 6.24 eV higher.", "HSE06 puts the valence top at zone-boundary point k = (1, 0, −0.5), so the holes' masses may differ from these.", "The gap of these bands, 1.95 eV, is well under HSE06's, 3.74, so their edges may be other states than the real ones, or have other shapes.", "The remaining notes are on the crystal's structure and ground state.", "The crystal's relaxation began in space group R-3m with 15 atoms in the primitive cell, and didn't keep that symmetry.", "The magnetic order is undecided, since an order that lay near or below parallel spins in rougher runs has no final run on this structure."], "on_the_method": {"known_error": "We have no test on magnets or on bands as narrow as its electrons' and holes', whose masses depend strongly on the functional, and whose real carriers often hop as small polarons."}}, "run_times": {"this_property": ["r²SCAN single point with band energies, 5 runs (15 atoms, 200 k-points, spin-polarised): from 19 s (bands at 302 k-points) to 51 s (bands at 320 k-points) on 16 vCPUs (Intel Xeon), summing to 2.9 min.", "BoltzTraP2, band interpolation and Boltzmann transport (15 atoms, 16 bands, 614 irreducible k-points): 11 s on 4 vCPUs (AMD EPYC).", "Together these used 48 vCPU-minutes."]}}